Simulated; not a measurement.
{"formula": "SrMg5Sb4", "space_group": "P-3m1", "property": "electric field gradients and quadrupole couplings", "method": {"name": "r²SCAN+rVV10", "program": "dft", "known_error": "In our tests on 74 crystals, 83 quadrupole couplings of various elements lay typically 10% from the measured ones, and within 25% four times in five, though small ones can be far off."}, "notes": ["The gradients are for atoms at rest. Vzz is the tensor's principal value of largest size. A coupling is the size of eQVzz/h, for the isotope's tabulated quadrupole moment Q (Stone, IAEA, INDC(NDS)-0833, 2021). A site's number counts its element's sites in the structure's order.", "Spin–orbit coupling is left out, which can move the gradients at and beside Sb. In our tests it moved some heavy elements' by next to nothing, and Bi's in Bi₂Se₃ by over half.", "The remaining notes are on the crystal's structure and ground state.", "Without spin–orbit coupling, a narrow gap in r²SCAN+rVV10 of a compound of Sb, Te, Hg or Tl can be too wide as well as too narrow.", "With spin–orbit coupling a gap in r²SCAN+rVV10 is usually too narrow, so it needn't be nearer the real one than the gap without."], "structure": {"cell": {"a": 4.63, "c": 15.051}, "sites": [["Sr", "1a", 0, 0, 0], ["Mg", "1b", 0, 0, 0.5], ["Mg", "2d", "1/3", "2/3", 0.1972], ["Mg", "2d", "1/3", "2/3", 0.6722], ["Sb", "2d", "1/3", "2/3", 0.3914], ["Sb", "2d", "1/3", "2/3", 0.8648]], "relaxed_in": "r²SCAN+rVV10", "starting_structure": "a calculated one, made by putting other elements into a structure from the Materials Project or the Crystallography Open Database and relaxing it with the learned potential PET-OMat"}, "values": {"sites": {"Sr": {"Vzz_1e21_V_per_m2": -0.65, "asymmetry": 0.0, "isotope": "87Sr", "quadrupole_coupling_size_MHz": 4.82, "highest_NQR_line_MHz": 0.804}, "Mg1": {"Vzz_1e21_V_per_m2": 0.132, "asymmetry": 0.0, "isotope": "25Mg", "quadrupole_coupling_size_MHz": 0.636, "highest_NQR_line_MHz": 0.191}, "Mg2": {"Vzz_1e21_V_per_m2": 0.066, "asymmetry": 0.0, "isotope": "25Mg", "quadrupole_coupling_size_MHz": 0.318, "highest_NQR_line_MHz": 0.095}, "Mg3": {"Vzz_1e21_V_per_m2": 0.122, "asymmetry": 0.0, "isotope": "25Mg", "quadrupole_coupling_size_MHz": 0.588, "highest_NQR_line_MHz": 0.176}, "Sb1": {"Vzz_1e21_V_per_m2": 0.36, "asymmetry": 0.0, "Vzz_axis": "along c (towards a neighbouring Mg)", "isotope": "121Sb", "quadrupole_coupling_size_MHz": 4.74, "highest_NQR_line_MHz": 1.42}, "Sb2": {"Vzz_1e21_V_per_m2": 2.44, "asymmetry": 0.0, "Vzz_axis": "along c (towards a neighbouring Mg)", "isotope": "121Sb", "quadrupole_coupling_size_MHz": 32.1, "highest_NQR_line_MHz": 9.63}}}, "ground_state": {"method": "r²SCAN+rVV10", "program": "dft", "energy_above_hull_meV_per_atom": 8, "magnetic_order": "none"}, "notes_on_the_results": {"notes": ["By Löwdin's projections, Sb1's p orbital along the axis of Vzz holds 1.63 electrons, and the two across it 1.66 each on average; Sb2's p orbital along the axis of Vzz holds 1.55 electrons, and the two across it 1.56 each on average. These counts move charge from anions to cations, so they compare only between sites with like neighbours, and to about 0.03 electron. In our tests an imbalance of under 0.2 electron followed the gradient poorly."]}, "run_times": {"this_property": ["r²SCAN+rVV10 single point with electric field gradients (10 atoms, 192 k-points): 15 s on 4 vCPUs (AMD EPYC).", "r²SCAN+rVV10 single point (10 atoms, 192 k-points): 21 s on 4 vCPUs (AMD EPYC).", "Together these used 2.4 vCPU-minutes."]}}